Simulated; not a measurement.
{"formula": "InGa7As8", "space_group": "F-43m", "property": "surface energy and band edges", "of": {"face": "(3 1 1)", "terminations": ["half a plane of As, with InGa3 at 1.21 Å beneath it as cut", "half a plane of As, with 3 As at 0.12 Å beneath it as cut"]}, "method": {"name": "r²SCAN on a slab", "program": "dft"}, "notes": ["The cut leaves half of one plane on each side, and a face that ends in a whole plane can have very different values.", "The cut breaks 8.7 Ga–As (2.45 to 2.48 Å) and 2.3 In–As (2.57 Å) bonds per nm², for the two new faces together.", "The slab's two sides differ, so its energy and stress are their means, and any pair of numbers is in the order of the terminations.", "The slab is bare and stoichiometric. A learned potential (PET-OMat) chose its cut."], "caution": "Some of these results are doubtful; see the notes after them.", "values": {"mean_surface_energy_J_per_m2": null, "ionisation_energy_eV": null, "electron_affinity_eV": null}, "structure": {"cell": {"a": 11.448}, "sites": [["In", "4a", 0, 0, 0], ["Ga", "4b", 0.5, 0.5, 0.5], ["Ga", "24g", 0.0001, 0.25, 0.25], ["As", "16e", 0.1298, 0.1298, 0.1298], ["As", "16e", 0.625, 0.625, 0.625]], "relaxed_in": "r²SCAN", "starting_structure": "an ordered model of a disordered alloy, made by putting other elements into a structure from the Materials Project or the Crystallography Open Database and relaxing it with the learned potential PET-OMat", "slab": {"atoms": 160, "thickness_A": 17.3, "surface_cell": {"a": 14.02, "b": 16.19, "gamma": 73.2}}}, "ground_state": {"method": "r²SCAN", "program": "dft", "energy_above_hull_meV_per_atom": 14, "magnetic_order": "none"}, "notes_on_the_results": {"notes": ["As cut, the slab has an electric field inside, from a polar cut or from charge that passes between its sides, and it wasn't relaxed. Another termination of this face needn't have one. Such a field tilts a slab's levels, and makes its energy depend on its thickness. So its figures are unreliable, and none is given as a value.", "The remaining notes are on the crystal's structure and ground state.", "At its size, the gap in r²SCAN is typically 20 to 40% too narrow, by our tests, and can be under half the real one."], "on_the_method": {"known_error": "None applies, since it gives no value."}}, "run_times": {"this_property": ["The learned potential PET-OMat, first guess at the structure, which DFT may not use (16 atoms): 10 s on 4 vCPUs (AMD EPYC).", "The learned potential PET-OMat, screening and relaxations of candidate slabs, 4 runs (at most 128 atoms): from 40 s (1 face) to 3.7 min (7 faces) on 16 vCPUs, summing to 8.0 min.", "r²SCAN single point, 14 runs: from 21 s (32 atoms, 16 k-points, cell with vacuum) to 11 min (160 atoms, 16 k-points, cell with vacuum) on 16 vCPUs (AMD EPYC), summing to 35 min.", "r²SCAN single point, 7 runs: from 29 s (32 atoms, 4 k-points, cell with vacuum) to 3.1 min (16 atoms, 490 k-points) on 4 vCPUs (AMD EPYC), summing to 8.4 min.", "r²SCAN relaxation in a fixed cell, 4 runs (cell with vacuum): from 17 s (32 atoms, 9 k-points, 4 steps) to 1.9 min (80 atoms, 6 k-points, 5 steps) on 16 vCPUs (AMD EPYC), summing to 3.6 min.", "r²SCAN single point with band energies, 2 runs (cell with vacuum): 44 s (48 atoms, 16 k-points, bands at 11 k-points) and 3.8 min (80 atoms, 12 k-points, bands at 14 k-points) on 16 vCPUs (AMD EPYC).", "r²SCAN single point with band energies (16 atoms, 4×4×4 k-mesh, bands at 1 k-point): 16 s on 4 vCPUs (AMD EPYC).", "HSE06 single point (16 atoms, 4×4×4 k-mesh): 41 s on 16 vCPUs (AMD EPYC).", "HSE06 single point, 2 runs (4 k-points, cell with vacuum): 7.5 min (32 atoms) and 37 min (48 atoms) on 16 vCPUs (AMD EPYC).", "Together these used 26 vCPU-hours.", "These runs were for 5 cuts of its faces together."]}}